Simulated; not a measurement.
{"formula": "Si3N4", "crystal": "β-Si3N4", "space_group": "P6_3/m", "property": "how much a point defect lowers the lattice thermal conductivity", "of": {"defect": "a vacancy on N's site", "site": "6h (0.3303, 0.299, 0.25)", "charge": 1, "unpaired_electrons": 0, "masses_amu": {"N": 14.0}, "1e20_per_cm3_as_percent_of_the_atoms": 0.1}, "series": ["Defects on N's site in β-Si3N4, at a charge of +1, as scatterers of heat", "A vacancy on N's site in β-Si3N4, at 6h (0.3303, 0.299, 0.25), at each charge, as a scatterer of heat", "A vacancy on N's site in different crystals, at a charge of +1, as a scatterer of heat"], "method": {"programs": "VASP 6.6.1 for the forces, phono3py 4.13 for three-phonon scattering and the Boltzmann equation, FourPhonon 1.3 for four-phonon scattering, and our own scripts for the sum over the three lowest branches, isotope scattering (by Tamura's formula), relaxations, force constants and T-matrix", "steps": ["The defect was relaxed in r²SCAN from only 3 starting structures, which ended within 0.01 eV of each other, and the lowest was kept, so a lower structure may have been missed. Its charge and spin were chosen to give a closed shell, and we haven't checked that this charge is the stable one at any Fermi level.", "It was relaxed in r²SCAN in supercells of 84 and 210 sites, and from r²SCAN's structure in HSE06 and in PBEsol in 84, each at that method's own lattice constants, in a uniform background charge. Its distances and stretching constants are given for the large supercell in r²SCAN, and for the small one in the other two.", "In each of those, force constants were calculated for the first neighbours of the vacant site, and for any far-moved or spin-bearing atoms and their neighbours, by moves of ±0.02 Å, with symmetry used for equivalent atoms. In r²SCAN's small supercell that was done for the nearest 16 atoms, out to about the second neighbours, and every method takes the outer ones' part from there. HSE06 and PBEsol take the change from the small supercell to the large one from r²SCAN. Further out, to about 9 Å, the change in the force constants comes from the defect's strain and the pure crystal's third-order constants.", "Each phonon's rate of scattering is the T-matrix's, which holds to all orders for one defect in an endless crystal (after Mingo and others, 2010). It's averaged over the defect's orientations, multiplied by the concentration, and added to the phonon's other rates. A rate that is given for a frequency is a weighted mean over the phonons within about 12% of it, each scaled to it as the fourth power (or within about 20% and as the square, for the pure crystal's). So near a sharp resonance it can be far from the rate at that very frequency. Mass and bonds interfere, so their separate parts don't add up to the whole. A resonance here is a frequency at which one scattering channel's phase shift rises through an odd multiple of π/2, where that channel scatters as strongly as it can. It may be sharp or very broad, and is counted only if the shift goes on by at least 0.1π before it falls back. The shifts are found with the crystal's spectrum smoothed over about 0.2% of its highest frequency, so a resonance that needs a sharper feature of that spectrum, such as a flat band's edge, isn't counted. In 200 tests on coarser grids of frequencies and wavevectors, 96% gave the same result within 3%. In the others the lowest resonance moved by up to 60%, or was found on only one grid.", "The pure crystal was relaxed in each method, at 0 K and with no thermal expansion. HSE06's was relaxed in r²SCAN with the hybrid's change in the forces and stress added, as found in a supercell of 84 atoms.", "Its harmonic force constants come from moving each atom by ±0.02 Å, in r²SCAN in a supercell of 210 atoms. HSE06's and PBEsol's are those, plus the method's own difference from r²SCAN in 84 atoms. Each supercell has one k-point, away from Γ, and a cutoff of 420 eV. The dipoles' long-range part has VASP's Born charges in PBEsol, and the electronic permittivity in r²SCAN from our DFT code. It's multiplied by 1.01 in HSE06 and 0.93 in PBEsol, as fitted to their distant force constants.", "Its third- and fourth-order constants were fitted to the forces in small, randomly shaken supercells, in r²SCAN and in PBEsol. HSE06 has no fit of its own. It takes r²SCAN's, with the third order multiplied by 1.01, the ratio of the two methods' cubic forces in one shaken supercell.", "The conductivity is the lattice's alone, with three-phonon, four-phonon and natural isotope scattering, and is a mean over directions unless one is named. Relaxation times were summed over a mesh of 1,701 wavevectors, except in the three lowest branches, which our own script summed over 6,000 distinct ones that crowd towards Γ. There the three- and four-phonon rates are interpolated, with the three-phonon ones near Γ calculated on meshes two and four times as fine. For longer waves than were calculated, both are taken to fall as the square of the frequency. What the full solution of the Boltzmann equation adds to the relaxation times' result was taken from a mesh of 275 wavevectors, and the tunnelling between branches was added."], "known_error": "This method missed our pass mark against measurements at 300 K. For 11 impurities that give few free carriers, r²SCAN's added thermal resistivity is typically off by a factor of 1.6, either way, where the mark was 1.5. The worst three are off by 2.5 to 3, and the conductivity itself typically by 22%. Of 21 pairs of their samples that differ clearly, 15 are in the right order. A twelfth impurity gave no result. It's much worse for dopants that give free carriers. For five in Si, 3C-SiC and GaN, the measured added resistivity is typically four times r²SCAN's, and can be far more, probably because the carriers' own scattering is left out. So these values aren't those of a crystal with that many free carriers. The change in the force constants is cut off beyond the nearest atoms, in every method alike. Against r²SCAN's own forces for a frozen sound wave, on ten dopants, that put the bonds' part of the scattering off by about 10% in the middle of the acoustic band, and by a typical factor of 1.5 (2.7 at worst) at the lowest frequencies tested, either way. Against published calculations of 12 defects, r²SCAN's added resistivity is within 40% for nine. For three shallow dopants it's about two to four times smaller than theirs, which we haven't explained."}, "results": {"r²SCAN": {"mean_conductivity_at_300_K_without_free_carriers_W_per_m_K": {"pure": 208, "1e17 per cm³": 208, "1e18 per cm³": 202, "1e19 per cm³": 170, "1e20 per cm³": 92.6, "1e21 per cm³": 37.6}, "defects_per_cm3_that_lower_it_by": {"a tenth": 4.5e+18, "half": 7.2e+19}, "with_1e20_defects_per_cm3": {"fall_at_300_K_percent": 56, "added_thermal_resistivity_at_300_K_m_K_per_kW": 6.0, "other_conductivities_W_per_m_K": {"across c, at 300 K": {"pure": 143, "with_defects": 72.7}, "along c, at 300 K": {"pure": 337, "with_defects": 132}, "at 200 K": {"pure": 395, "with_defects": 136}, "at 400 K": {"pure": 137, "with_defects": 72.1}, "at 600 K": {"pure": 80.8, "with_defects": 51.1}, "with boundaries that limit free paths to 20 nm, at 300 K": {"pure": 25.1, "with_defects": 18.4}, "with boundaries that limit free paths to 100 nm, at 300 K": {"pure": 66.8, "with_defects": 34.6}, "with boundaries that limit free paths to 1000 nm, at 300 K": {"pure": 143, "with_defects": 56.5}}, "below_which_half_of_the_heat_is_carried_by_relaxation_times_at_300_K": {"frequency_THz": {"pure": 5.0}, "free_path_nm": {"pure": 260}}, "mean_scattering_rates_of_phonons_at_300_K_per_ns": {"2 THz": {"by_the_defects": 0.97, "in_the_pure_crystal": 5.8}, "3 THz": {"by_the_defects": 9.1, "in_the_pure_crystal": 13}, "4 THz": {"by_the_defects": 110, "in_the_pure_crystal": 17}, "6 THz": {"by_the_defects": 110, "in_the_pure_crystal": 37}, "8 THz": {"by_the_defects": 97, "in_the_pure_crystal": 52}, "12 THz": {"by_the_defects": 110, "in_the_pure_crystal": 86}}}, "lowest_resonance": {"frequency_THz": 4.4}, "the_neighbours_of_the_empty_site": [{"to": "2 Si", "distance_Å": 1.74}, {"to": "1 Si", "distance_Å": 1.81}], "N's_neighbours_in_the_pure_crystal": [{"to": "3 Si", "distance_Å": 1.74, "stretching_constant_eV_per_Å2": 15.7}]}, "HSE06": {"mean_conductivity_at_300_K_without_free_carriers_W_per_m_K": {"pure": 207, "1e17 per cm³": 207, "1e18 per cm³": 201, "1e19 per cm³": 169, "1e20 per cm³": 87.3, "1e21 per cm³": 32.3}, "defects_per_cm3_that_lower_it_by": {"a tenth": 4.2e+18, "half": 6.4e+19}, "with_1e20_defects_per_cm3": {"fall_at_300_K_percent": 58, "added_thermal_resistivity_at_300_K_m_K_per_kW": 6.6, "other_conductivities_W_per_m_K": {"across c, at 300 K": {"pure": 143, "with_defects": 67.4}, "along c, at 300 K": {"pure": 336, "with_defects": 127}, "at 200 K": {"pure": 391, "with_defects": 121}, "at 400 K": {"pure": 137, "with_defects": 69.7}, "at 600 K": {"pure": 81.0, "with_defects": 50.4}, "with boundaries that limit free paths to 20 nm, at 300 K": {"pure": 25.3, "with_defects": 18.7}, "with boundaries that limit free paths to 100 nm, at 300 K": {"pure": 67.2, "with_defects": 35.8}, "with boundaries that limit free paths to 1000 nm, at 300 K": {"pure": 143, "with_defects": 55.9}}, "below_which_half_of_the_heat_is_carried_by_relaxation_times_at_300_K": {"frequency_THz": {"pure": 5.0}, "free_path_nm": {"pure": 260}}, "mean_scattering_rates_of_phonons_at_300_K_per_ns": {"2 THz": {"by_the_defects": 2.4, "in_the_pure_crystal": 6.0}, "3 THz": {"by_the_defects": 150, "in_the_pure_crystal": 13}, "4 THz": {"by_the_defects": 47, "in_the_pure_crystal": 17}, "6 THz": {"by_the_defects": 92, "in_the_pure_crystal": 37}, "8 THz": {"by_the_defects": 97, "in_the_pure_crystal": 53}, "12 THz": {"by_the_defects": 110, "in_the_pure_crystal": 86}}}, "lowest_resonance": {"frequency_THz": 3.2}, "the_neighbours_of_the_empty_site": [{"to": "2 Si", "distance_Å": 1.72}, {"to": "1 Si", "distance_Å": 1.86}], "N's_neighbours_in_the_pure_crystal": [{"to": "3 Si", "distance_Å": 1.73, "stretching_constant_eV_per_Å2": 15.9}]}, "PBEsol": {"mean_conductivity_at_300_K_without_free_carriers_W_per_m_K": {"pure": 165, "1e17 per cm³": 164, "1e18 per cm³": 160, "1e19 per cm³": 136, "1e20 per cm³": 73.0, "1e21 per cm³": 28.6}, "defects_per_cm3_that_lower_it_by": {"a tenth": 4.7e+18, "half": 7.2e+19}, "with_1e20_defects_per_cm3": {"fall_at_300_K_percent": 56, "added_thermal_resistivity_at_300_K_m_K_per_kW": 7.6, "other_conductivities_W_per_m_K": {"across c, at 300 K": {"pure": 113, "with_defects": 56.3}, "along c, at 300 K": {"pure": 267, "with_defects": 107}, "at 200 K": {"pure": 306, "with_defects": 102}, "at 400 K": {"pure": 110, "with_defects": 58.0}, "at 600 K": {"pure": 65.5, "with_defects": 41.6}, "with boundaries that limit free paths to 20 nm, at 300 K": {"pure": 23.3, "with_defects": 17.2}, "with boundaries that limit free paths to 100 nm, at 300 K": {"pure": 59.0, "with_defects": 31.6}, "with boundaries that limit free paths to 1000 nm, at 300 K": {"pure": 118, "with_defects": 48.3}}, "below_which_half_of_the_heat_is_carried_by_relaxation_times_at_300_K": {"frequency_THz": {"pure": 4.9}, "free_path_nm": {"pure": 210}}, "mean_scattering_rates_of_phonons_at_300_K_per_ns": {"2 THz": {"by_the_defects": 1.8, "in_the_pure_crystal": 7.8}, "3 THz": {"by_the_defects": 59, "in_the_pure_crystal": 17}, "4 THz": {"by_the_defects": 100, "in_the_pure_crystal": 21}, "6 THz": {"by_the_defects": 100, "in_the_pure_crystal": 45}, "8 THz": {"by_the_defects": 100, "in_the_pure_crystal": 66}, "12 THz": {"by_the_defects": 110, "in_the_pure_crystal": 110}}}, "lowest_resonance": {"frequency_THz": 3.5}, "the_neighbours_of_the_empty_site": [{"to": "2 Si", "distance_Å": 1.72}, {"to": "1 Si", "distance_Å": 1.83}], "N's_neighbours_in_the_pure_crystal": [{"to": "3 Si", "distance_Å": 1.74, "stretching_constant_eV_per_Å2": 15.4}]}}, "agreement": "At 300 K, 1e20 of these defects per cm³ lower the mean conductivity by 56% in r²SCAN, 58% in HSE06 and 56% in PBEsol. So the methods roughly agree on the added resistivity, whose largest value is 1.27 times the smallest. The lowest resonance is at 4.4 THz in r²SCAN, 3.2 THz in HSE06 and 3.5 THz in PBEsol.", "structure": {"host": {"cell_in_Å": {"r²SCAN": {"a": 7.605, "c": 2.906}, "HSE06": {"a": 7.598, "c": 2.902}, "PBEsol": {"a": 7.626, "c": 2.911}}, "sites_in_r²SCAN": [["Si", "6h", 0.1754, 0.406, 0.25], ["N", "2c", 0.3333, 0.6667, 0.25], ["N", "6h", 0.3303, 0.299, 0.25]], "starting_structure": "a measured one from the Crystallography Open Database"}, "nearby_atoms_in_r²SCAN_in_Å_from_the_empty_site_with_x_along_a_and_y_in_the_plane_of_a_and_b": [["Si", 0.85, -0.45, 1.45], ["Si", 0.85, -0.45, -1.45], ["Si", -1.65, 0.74, 0.0], ["N", -1.35, 2.41, 0.0], ["N", -2.36, 0.17, 1.44], ["N", 0.98, -2.16, 1.43], ["N", -2.36, 0.17, -1.44], ["N", 0.98, -2.16, -1.43], ["N", 2.42, 0.23, 1.43], ["N", 2.42, 0.23, -1.43], ["N", 0.0, 0.01, -2.89], ["N", 0.0, 0.01, 2.89], ["Si", 0.24, 3.12, 0.0], ["N", 1.05, 2.63, 1.45], ["N", 1.05, 2.63, -1.45], ["Si", 1.04, -3.14, 0.0]]}, "notes": {"on all the methods": ["These values are for this defect alone, spread at random, with no clusters or precipitates. The higher concentrations may be far more than the crystal can dissolve.", "A charged defect comes with free carriers or with other defects that balance its charge, and their own scattering is left out, as is any heat that carriers conduct. For a shallow dopant, the free carriers can scatter more than the dopant does.", "The charge's pull on the ions is included only within the supercell. In 16 tests in r²SCAN, carrying it on to 11 Å by Coulomb's law typically raised the added resistivity by about 10% (from −4 to +21%), so it's probably a little low here, unless other charges screen that pull. The rates at the lowest frequencies typically rose by half, and at most nearly threefold, while some others fell. In 56 more tests it moved the lowest resonance by over 10% in about a tenth, and at most by a factor of two.", "In r²SCAN the defect has less symmetry in the small supercell than in the large one. So where HSE06 and PBEsol split neighbours or stiffnesses that are alike in r²SCAN, that's probably their small supercell's doing.", "Spin–orbit coupling is left out.", "In r²SCAN, the added resistivity at 1e20 per cm³ changes by 1.1% without the finest mesh of wavevectors, by relaxation times, and by 4.1% if the second neighbours' own force constants come from the strain alone.", "Our conductivity of pure β-Si3N4 is about twice the measured one in r²SCAN and HSE06, and 1.5 times in PBEsol. Li and others (1999) found 69 W/(m K) across c and 180 along it, in single grains of a ceramic, and Tatsumi, Togo and Tanaka (arXiv:1612.08480), who quote that, calculated nearly the same. We haven't explained the gap, though fresh force constants in PBEsol gave our own value again within 5%. So our conductivities, and the shares by which defects lower them, may be much too high.", "The pure crystal's own force constants and scattering rates were calculated once beforehand, in 600 core-hours, which the runs below leave out.", "VASP prints its BRMIX warning once in a charged cell's first, rough run, since that starts from neutral atoms' density. That one is harmless."]}, "run_times": ["r²SCAN relaxation in VASP, 3 runs (83 atoms): 414 to 487 s each on 16 vCPUs (AMD EPYC).", "r²SCAN force constants in VASP, 3 runs (83 atoms): 579 to 2,327 s each on 16 vCPUs (AMD EPYC, Intel Xeon).", "the change in the force constants, and the supercell's stability, 4 runs: 2 s each on 4 vCPUs (AMD EPYC).", "r²SCAN relaxation in VASP (209 atoms): 1,054 s on 32 vCPUs (AMD EPYC).", "r²SCAN force constants in VASP, 2 runs (209 atoms): 1,108 to 1,838 s each on 32 vCPUs (AMD EPYC, Intel Xeon).", "the T-matrix, and the Boltzmann equation in phono3py, 3 runs: 163 to 188 s each on 16 vCPUs (AMD EPYC, Intel Xeon).", "the scattering's phase shifts, for any resonances, 3 runs: 67 to 79 s each on 16 vCPUs (Intel Xeon).", "HSE06 relaxation in VASP (83 atoms): 607 s on 16 vCPUs (Intel Xeon).", "HSE06 force constants in VASP (83 atoms): 2,038 s on 16 vCPUs (AMD EPYC).", "PBEsol relaxation in VASP (83 atoms): 83 s on 16 vCPUs (AMD EPYC).", "PBEsol force constants in VASP (83 atoms): 487 s on 16 vCPUs (Intel Xeon)."]}